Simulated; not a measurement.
{"formula": "Mg4IrAu2", "space_group": "R-3m", "property": "electric field gradients and quadrupole couplings", "method": {"name": "r²SCAN", "program": "dft", "known_error": "These runs use's own PAW data, which differ from the ground state's."}, "notes": ["The gradients are for atoms at rest. Vzz is the tensor's principal value of largest size. A coupling is the size of eQVzz/h, for the isotope's tabulated quadrupole moment Q (Stone, IAEA, INDC(NDS)-0833, 2021). A site's number counts its element's sites in the structure's order.", "Spin–orbit coupling is left out, which can move the gradients at and beside Ir and Au. In our tests it moved some heavy elements' by next to nothing, and Bi's in Bi₂Se₃ by over half."], "caution": "Some of these results are doubtful; see the notes after them.", "values": {"sites": {"Mg1": {"Vzz_1e21_V_per_m2": -1.93, "asymmetry": 0.0, "isotope": "25Mg", "quadrupole_coupling_size_MHz": 9.27, "highest_NQR_line_MHz": 2.78}, "Mg2": {"Vzz_1e21_V_per_m2": 1.64, "asymmetry": 0.0, "isotope": "25Mg", "quadrupole_coupling_size_MHz": 7.91, "highest_NQR_line_MHz": 2.37}, "Ir": {"Vzz_1e21_V_per_m2": -3.89, "asymmetry": 0.0, "isotope": "191Ir", "quadrupole_coupling_size_MHz": 76.7, "highest_NQR_line_MHz": 38.3}, "Au": {"Vzz_1e21_V_per_m2": -5.42, "asymmetry": 0.0, "Vzz_axis": "along c (towards a neighbouring Mg)", "isotope": "197Au", "quadrupole_coupling_size_MHz": 71.6, "highest_NQR_line_MHz": 35.8}}}, "structure": {"cell": {"a": 4.486, "c": 21.939}, "sites": [["Mg", "6c", 0, 0, 0.126], ["Mg", "6c", 0, 0, 0.3756], ["Ir", "3a", 0, 0, 0], ["Au", "6c", 0, 0, 0.2514]], "relaxed_in": "r²SCAN", "starting_structure": "a calculated one from the Alexandria database"}, "ground_state": {"method": "r²SCAN", "program": "dft", "energy_above_hull_meV_per_atom": 16, "magnetic_order": "none"}, "notes_on_the_results": {"notes": ["By Löwdin's projections in the DFT code, Au's d orbitals hold 9.83 electrons, and dxy + dx²−y² − (dxz + dyz)/2 − dz² is 0.00, with z along the axis of Vzz. These counts move charge from anions to cations, so they compare only between sites with like neighbours, and to about 0.03 electron. A positive imbalance makes Vzz more positive, but uneven p orbitals, which aren't counted, often outweigh it.", "The gradient at Au is less sure than the known error says. Those of linear gold(I) were 11 to 38% too small, and those of square-planar gold(III) up to 1.9 mm/s off, most of all where the measured one is near zero.", "The gradient at Ir is less sure than the known error says.", "At Mg1, Mg2 and Ir, a coarser mesh of k-points may change the gradient by up to a quarter, or by 0.04 × 10²¹ V/m² where it is small."]}, "run_times": {"this_property": ["r²SCAN single point with electric field gradients (7 atoms, 2,916 k-points): 2.0 min on 4 vCPUs (Intel Xeon).", "r²SCAN single point with electric field gradients on a coarser k-mesh as a check (7 atoms, 1,372 k-points): 43 s on 4 vCPUs (Intel Xeon).", "r²SCAN single point (7 atoms, 864 k-points): 16 s on 4 vCPUs (AMD EPYC).", "Together these used 12 vCPU-minutes."]}}